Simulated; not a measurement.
{"property": "core-level binding energies and their shifts (XPS)", "surface": "Ru(0001), with a quarter layer of O in hcp hollows (2×2)", "species": "EtOH (ethanol), adsorbed whole. Its O is bonded to 1 Ru of the surface. It donates 1 hydrogen bond.", "structure_from": "r²SCAN+rVV10 in our DFT code relaxed it, after a search with a learned potential. It's the lowest structure found in which the adsorbate stays whole, and its reactions, which may lead lower, weren't searched for. In that functional it lies at -1.23 eV from the clean slab and the free adsorbate.", "series": ["Core levels after adsorption of water and the alcohols, ROH, on Ru(0001), with a quarter layer of O in hcp hollows (2×2), changing the group R", "Core levels after adsorption of ethyl compounds, EtX, on Ru(0001), with a quarter layer of O in hcp hollows (2×2), changing the head group X", "Core levels after adsorption of EtOH on metals with adsorbed O, changing the metal, with its usual cover of O", "Core levels after adsorption of EtOH on the metals, nitrides and oxides that meet in selective deposition, changing the surface", "Core levels after adsorption of EtOH on Ru(0001), changing how the surface is ended"], "slab": "The slab was cut from the bulk crystal, with 4 atomic layers. The lowest 2 are held at the bulk's places. Here its cell has 64 Ru, 5 O, 2 C and 6 H in all, on 1.01 nm², which makes 0.99 of the added species per nm².", "definition": "A binding energy is the energy that takes one electron out of that atom's core shell, with the other electrons relaxed and the nuclei held, as in the main line of an X-ray photoelectron spectrum (XPS). It counts from the Fermi level. For a shift from a gas, the clean face's work function is added. A shift is this line less the other, so that a positive one is a higher binding energy. Its initial-state part is the change in the depth of the shell's Kohn–Sham level without a hole, and its final-state part is the rest, which is negative where the hole is better screened. Satellites, multiplets and vibrations are left out.", "method": "Plane-wave PAW DFT in VASP 6.6.1, in r²SCAN, RPBE and PBEsol, all on that one structure, with a cutoff of 450 eV, real-space projectors, Gaussian smearing of 0.15 eV, a shifted 3×3 mesh, and the Coulomb kernel cut off across the vacuum. The PAW files are Ru, O, C and H. Each energy is the difference of two self-consistent total energies, with and without the hole (ΔSCF). The hole is spherical and has no spin, and the rest of the core is frozen. The runs have no spin. The electron goes to the Fermi level. Our own classical correction, for a charge and its mirror image with the calculated dipole, takes out the repulsion of the hole's periodic images. Charges are Bader's, from critic2, and count the hole's own. They're only a rough guide to a shift, since a hole makes its atom's basin swell, and the border between two atoms of one element moves easily. So a species' gain of Bader electrons overstates what the hole draws from the slab, most of all where its atom is bonded to the surface. A bond here is a distance within about 0.4 Å of the sum of two covalent radii.", "scale": "The calculation gives only differences, so each functional is made to match one measured line of each element, which no shift depends on: O 1s at 539.9 eV in H2O gas (as given by Ozaki et al., 2016); C 1s at 290.84 eV in CH4 gas (as given by Wang and Chong, 2025); Ru 3d5/2 at 280 eV from the Fermi level in ruthenium (as given by the X-Ray Data Booklet).", "known_errors": "Our lab check was on faces of metals, clean and with atoms or small molecules. r²SCAN missed 19 measured shifts of the substrate's own top atoms by 0.07 eV on average, or 20% of their mean size (RPBE by 0.06 eV and PBEsol by 0.06 eV), and by 0.1 at most, and had the right sign in 15 of the 15 of 0.2 eV or more. It missed 34 binding energies by 0.20 eV on average, or 0.05% (RPBE by 0.26 eV and PBEsol by 0.27 eV), and by 0.7 at most. In a change of those from one species or surface to another it missed by 0.29 eV, or 23% of the changes' mean size. That met our own marks. On the molecules by which we chose the PAW files, r²SCAN's shifts differed on average from those of all-electron PySCF, whose whole core relaxes, by 0.03 eV for O (2%; 8 molecules; 0.05 eV in the final-state part alone), 0.05 eV for C (1%; 10 molecules; 0.03 eV in the final-state part alone) and 0.34 eV for Ru (5%; 3 molecules; 0.07 eV in the final-state part alone). In tests on Al, Cu or Ru, a line moved by 0.02 eV on average and 0.07 at most with the holes twice as far apart, at the same coverage (6 holes, in PBEsol); by 0.01 eV on average and 0.02 at most with a finer k-mesh (6 holes, in PBEsol); by 0.04 eV on average and 0.14 at most with a cutoff of 600 eV and exact projectors (6 holes, in r²SCAN). At the top of a tall species the holes' distance moved one by 0.11 eV. No thicker slab of a metal was tested. No shift of a surface species from a free molecule was checked against measurements, and such a one also has the error of the face's vacuum level. The lines are for this coverage, and include the field of the species in the other cells. In three PBEsol tests outside metals, a quarter of the coverage moved a line by 0.14 to 0.37 eV, or 14 to 27% of the species' change to the vacuum level. A line also depends on its structure: bonds 0.02 Å shorter moved one molecule's Hf 4f by 0.22 eV.", "substrate": {"about": "Its own lines are of a hole in a supercell of 96 atoms of the bulk crystal, at the slab's calculated lattice. The scales' crystals have lattices of their own, so even a pure metal's line can differ a little from the one that sets its scale.", "binding_energy_eV": {"Ru 3d5/2": {"r²SCAN": 279.99, "RPBE": 280.0, "PBEsol": 279.99}}, "clean_face's_work_function_eV": {"r²SCAN": 5.21, "RPBE": 5.02, "PBEsol": 5.3}, "work_function_with_the_species_in_r²SCAN_eV": 4.29}, "lines": [{"line": "O 1s", "atom": "O1", "which_is": "O in EtOH, bonded to H and C, and to Ru of the surface", "atoms_like_it_with_itself": 1, "bond_lengths_ang": {"H": [0.97], "C": [1.45], "surface Ru": [2.21]}, "hydrogen_bonds": ["donated to O, 2.20 Å from the H"], "height_over_the_clean_face's_outermost_heavy_atom_ang": 1.0, "binding_energy_eV": {"r²SCAN": 533.07, "RPBE": 533.07, "PBEsol": 533.07}, "shifts": [{"from": "free EtOH's O bonded to H and C", "eV": {"r²SCAN": -0.48, "RPBE": -0.64, "PBEsol": -0.46}, "initial-state_part_in_r²SCAN_eV": 2.51, "final-state_part_in_r²SCAN_eV": -2.99}], "in_r²SCAN": {"bader_charge_without_and_with_the_hole_e": [-1.19, -0.79], "species'_gain_of_bader_electrons_with_the_hole": 0.3, "correction_for_the_hole's_images_already_included_eV": -0.07}}, {"line": "C 1s", "atom": "C2", "which_is": "C in EtOH, bonded to 2 H, O and C", "atoms_like_it_with_itself": 1, "bond_lengths_ang": {"H": [1.09, 1.09], "O": [1.45], "C": [1.51]}, "height_over_the_clean_face's_outermost_heavy_atom_ang": 2.1, "binding_energy_eV": {"r²SCAN": 286.43, "RPBE": 286.4, "PBEsol": 286.32}, "shifts": [{"from": "free EtOH's C bonded to 2 H, O and C", "eV": {"r²SCAN": -0.7, "RPBE": -0.84, "PBEsol": -0.74}, "initial-state_part_in_r²SCAN_eV": 1.47, "final-state_part_in_r²SCAN_eV": -2.17}], "in_r²SCAN": {"bader_charge_without_and_with_the_hole_e": [0.44, -0.62], "species'_gain_of_bader_electrons_with_the_hole": 0.33, "correction_for_the_hole's_images_already_included_eV": -0.15}}, {"line": "C 1s", "atom": "C3", "which_is": "C in EtOH, bonded to 3 H and C", "atoms_like_it_with_itself": 1, "bond_lengths_ang": {"H": [1.09, 1.09, 1.09], "C": [1.51]}, "height_over_the_clean_face's_outermost_heavy_atom_ang": 2.6, "doubt": "With a hole in every cell the work function is under 2 eV, so the species probably draws too many electrons. In one such test, putting the holes twice as far apart cut those by 30%, and the line by 0.11 eV.", "binding_energy_eV": {"r²SCAN": 285.04, "RPBE": 285.15, "PBEsol": 284.97}, "shifts": [{"from": "free EtOH's C bonded to 3 H and C", "eV": {"r²SCAN": -0.48, "RPBE": -0.54, "PBEsol": -0.49}, "initial-state_part_in_r²SCAN_eV": 1.34, "final-state_part_in_r²SCAN_eV": -1.82}], "in_r²SCAN": {"bader_charge_without_and_with_the_hole_e": [0.08, -1.12], "species'_gain_of_bader_electrons_with_the_hole": 0.23, "correction_for_the_hole's_images_already_included_eV": -0.27}}, {"line": "Ru 3d5/2", "atom": "Ru4", "which_is": "surface Ru bonded to 9 Ru, and to O of the species", "atoms_like_it_with_itself": 1, "bond_lengths_ang": {"Ru": "2.57 to 2.72", "species O": [2.21]}, "height_over_the_clean_face's_outermost_heavy_atom_ang": -1.2, "binding_energy_eV": {"r²SCAN": 279.71, "RPBE": 279.72, "PBEsol": 279.76}, "shifts": [{"from": "the substrate's own line", "eV": {"r²SCAN": -0.29, "RPBE": -0.27, "PBEsol": -0.24}, "initial-state_part_in_r²SCAN_eV": -0.25, "final-state_part_in_r²SCAN_eV": -0.04}], "in_r²SCAN": {"bader_charge_without_and_with_the_hole_e": [0.15, -0.14], "correction_for_the_hole's_images_already_included_eV": 0.0}}], "agreement_of_the_functionals": {"shifts_whose_sign_they_agree_on": 4, "shifts_whose_sign_they_disagree_on": 0, "their_mean_span": "0.11 eV, or 21% of the shifts' mean size"}, "clean_face's_top_atoms'_binding_energies_in_r²SCAN_eV": ["O bonded to 3 Ru, 0.0 Å deep: 530.12", "Ru bonded to O and 9 Ru, 1.1 Å deep: 280.10", "Ru bonded to 9 Ru, 1.2 Å deep: 279.49", "Ru bonded to 12 Ru, 3.2 Å deep: 280.20"], "structure": {"about": "In Å, with z along the outward normal. The atoms with lines are numbered, and the rest of the species and the slab's nearest atoms follow.", "cell_ang": [[10.788, 0.0, 0.0], [-5.394, 9.343, 0.0], [0.0, 0.0, 21.0]], "atoms": ["O1 0.00 0.00 0.00", "C2 0.31 0.93 1.08", "C3 -0.94 1.62 1.58", "Ru4 0.12 0.27 -2.19", "H -1.66 0.90 1.98", "H -1.41 2.19 0.79", "H -0.67 2.30 2.39", "H 1.02 1.63 0.65", "H 0.80 0.35 1.86", "H -0.84 -0.46 0.19", "O -2.52 -1.27 -0.97", "Ru -1.23 1.07 -4.22", "O 0.14 3.39 -1.00", "Ru 0.14 -1.31 -4.23", "Ru 1.51 1.06 -4.22", "Ru -2.57 0.37 -2.15", "Ru -1.14 -2.13 -2.15", "Ru -1.29 2.58 -2.14", "Ru 1.41 -2.12 -2.14", "Ru 2.84 0.36 -2.14", "Ru 1.57 2.57 -2.14", "O 2.83 -1.28 -1.01"]}, "run_times": ["the ground state of a slab in VASP, in PBEsol and then RPBE and then r²SCAN (77 atoms): 1,776 s on 16 vCPUs (AMD EPYC).", "a core hole of a slab in VASP, in PBEsol and then RPBE and then r²SCAN, 4 runs (77 atoms): 1,062 to 1,679 s each on 16 vCPUs (AMD EPYC, Intel Xeon)."]}